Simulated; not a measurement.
{"formula": "Sr6Y2Ga4O15", "space_group": "C2", "property": "band gap under pressure", "method": {"name": "r²SCAN, from cells of slightly less and more volume with the shape and atoms relaxed, at 0 K", "program": "dft", "known_error": "In our tests of r²SCAN on nine mostly stiff crystals without moments, the gap's dE/d ln V was on average 1.0 eV from the measured one and its dE/dP 7 meV per GPa, though a soft crystal's error per GPa can be many times that."}, "notes": ["The remaining notes are on the crystal's structure and ground state.", "The gap in r²SCAN is typically 20 to 30% too narrow, by our tests."], "caution": "Some of these results are doubtful; see the notes after them.", "structure": {"cell": {"a": 17.705, "b": 5.808, "c": 7.825, "beta": 90.61}, "sites": [["Sr", "2a", 0, 0, 0], ["Sr", "2b", 0, 0.9406, 0.5], ["Sr", "4c", 0.1581, 0.5839, 0.97], ["Sr", "4c", 0.1764, 0.562, 0.503], ["Y", "4c", 0.1569, 0.0553, 0.2458], ["Ga", "4c", 0.0124, 0.51, 0.2348], ["Ga", "4c", 0.1898, 0.0695, 0.7585], ["O", "2a", 0, 0.5402, 0], ["O", "4c", 0.0404, 0.2116, 0.2696], ["O", "4c", 0.0738, 0.6372, 0.6862], ["O", "4c", 0.0919, 0.718, 0.2659], ["O", "4c", 0.1356, 0.0378, 0.9558], ["O", "4c", 0.1631, 0.0563, 0.5302], ["O", "4c", 0.2331, 0.3515, 0.2222], ["O", "4c", 0.2378, 0.3517, 0.7705]], "relaxed_in": "r²SCAN", "starting_structure": "a guess, made by putting other elements into another crystal's structure, and relaxing or resizing it with learned potentials"}, "values": {"gap_slope_with_pressure_meV_per_GPa": null, "gap_slope_with_log_volume_eV": null, "least_direct_gap_slope_with_log_volume_eV": null, "hydrostatic_bulk_modulus_GPa": 92.8}, "ground_state": {"method": "r²SCAN", "program": "dft", "energy_above_hull_meV_per_atom": 0, "band_gap_eV": 4.24, "magnetic_order": "none"}, "notes_on_the_results": {"notes": ["With 2% less and more volume (steps of 0.02 in ln V), and the shape and atoms relaxed, the pressure changes by +1.89 and −1.82 GPa, which is a bulk modulus of 92.8 GPa. Each 1% of volume changes a by 0.44%, b by 0.39% and c by 0.17%, and the angles too.", "The r²SCAN gap changes by +78 meV when squeezed and by −87 meV when stretched. Those make no single slope. The squeezed side alone gives a dE/d ln V of −3.91 eV and the stretched side −4.34, and neither counts as a result.", "The least direct gap changes by +78 meV when squeezed and by −87 meV when stretched. Those make no single slope. The squeezed side alone gives a dE/d ln V of −3.91 eV and the stretched side −4.34, and neither counts as a result."]}, "run_times": {"this_property": ["r²SCAN relaxation in a fixed cell, 7 runs (27 atoms, 120 k-points): from 48 s (4 steps) to 75 s (5 steps) on 16 vCPUs (AMD EPYC), summing to 7.4 min.", "r²SCAN single point with band energies, 3 runs (27 atoms, 24 k-points, bands at 42 k-points): 21 to 22 s each on 16 vCPUs (AMD EPYC), summing to 64 s.", "Together these used 2.3 vCPU-hours."]}}